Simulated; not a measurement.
{"formula": "VRh6Ir", "space_group": "P4/mmm", "property": "plasma frequency and Fermi velocity", "method": {"name": "r²SCAN", "program": "The DFT code and BoltzTraP2 26.3.1", "known_error": "In our tests on 28 metals, its plasma frequencies missed the measured ones by 13% in the median and were mostly too high, most of all in the magnets Fe and FeSn, at 1.7 and 2.6 times the measured."}, "notes": ["BoltzTraP2 interpolated the bands from 1125 irreducible k-points. The sums over the Fermi surface are at 300 K, without spin–orbit coupling. The plasma frequency is Drude's, unscreened. All electrons are taken to have one mean free path λ, which isn't calculated. Correlations that make electrons heavier are left out."], "structure": {"cell": {"a": 5.37, "c": 3.79}, "sites": [["V", "1a", 0, 0, 0], ["Rh", "2f", 0, 0.5, 0], ["Rh", "4k", 0.2471, 0.2471, 0.5], ["Ir", "1c", 0.5, 0.5, 0]], "relaxed_in": "r²SCAN", "starting_structure": "a calculated one from the Alexandria database"}, "values": {"plasma_frequency_eV": 5.92, "rms_fermi_velocity_1e5_m_per_s": 4.32, "resistivity_times_mean_free_path_1e-16_ohm_m2": 6.62, "lowest_plasma_frequency_eV": 5.83, "highest_plasma_frequency_eV": 5.97, "resistivity_times_mean_free_path_along_best_axis_1e-16_ohm_m2": 6.35, "resistivity_times_mean_free_path_along_worst_axis_1e-16_ohm_m2": 6.76}, "ground_state": {"method": "r²SCAN", "program": "dft", "energy_above_hull_meV_per_atom": 58, "magnetic_order": "none"}, "notes_on_the_results": {"notes": ["The plasma frequency is 5.97 eV in the ab plane and 5.83 along c, with a root mean square of 5.92. On their own k-mesh, these sums have 0.98 states per eV and atom at the Fermi level.", "The resistivity times λ is 6.76 × 10⁻¹⁶ Ω m² in the ab plane and 6.35 along c, with a harmonic mean of 6.62."]}, "run_times": {"this_property": ["r²SCAN single point with band energies, 2 runs (8 atoms, 432 k-points): 9 s (bands at 80 k-points) and 13 s (bands at 184 k-points) on 4 vCPUs (AMD EPYC).", "r²SCAN single point with band energies, 6 runs (8 atoms, 432 k-points): from 8 s (bands at 562 k-points) to 13 s (bands at 320 k-points) on 16 vCPUs, summing to 63 s.", "BoltzTraP2, band interpolation and Boltzmann transport, 4 runs (8 atoms): from 5 s (11 bands, 80 irreducible k-points) to 18 s (12 bands, 1,125 irreducible k-points) on 4 vCPUs (Intel Xeon), summing to 39 s.", "Together these used 21 vCPU-minutes."]}}